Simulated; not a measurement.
{"formula": "La2TiVS6", "space_group": "P2_1/c", "property": "band gap", "method": {"name": "HSE06, without phonons or spin–orbit coupling", "program": "dft", "known_error": "In our tests on 44 magnetic insulators of 3d metals, HSE06 missed the measured gap, mostly an edge of absorption, by 0.7 eV on average, and was usually too wide."}, "notes": ["HSE06 can open a false gap in a magnetic chalcogenide, pnictide or intermetallic compound of V, Cr, Fe, Co or Ni that is really a metal, or make a real gap far too wide: in one of our tests three times the measured one.", "Coordinates of k are in the reciprocal axes of the conventional cell.", "The remaining notes are on the crystal's structure and ground state.", "r²SCAN can choose the wrong magnetic order, or give one to a crystal that really has none."], "structure": {"cell": {"a": 6.416, "b": 7.034, "c": 11.297, "beta": 124.05}, "sites": [["La", "4e", 0.2847, 0.0948, 0.7507], ["Ti", "2a", 0, 0, 0], ["V", "2d", 0.5, 0, 0.5], ["S", "4e", 0.1471, 0.0169, 0.2482], ["S", "4e", 0.2302, 0.6957, 0.0494], ["S", "4e", 0.3631, 0.1885, 0.0488]], "relaxed_in": "r²SCAN", "starting_structure": "a calculated one from the Alexandria database"}, "values": {"band_gap_eV": 1.19, "gap_type": "indirect", "valence_top_at": "zone-boundary point k = (0.5, 0.5, 0)", "conduction_bottom_at": "Γ", "least_direct_gap_eV": 1.34, "least_direct_gap_at": "zone-boundary point k = (0.5, 0, 0)"}, "ground_state": {"method": "r²SCAN", "program": "dft", "energy_above_hull_meV_per_atom": 0, "band_gap_eV": 0.39, "magnetic_order": "antiferromagnetic"}, "run_times": {"this_property": ["HSE06 single point with band energies (20 atoms, 24 k-points, bands at 7 k-points, spin-polarised): 2.0 min on 16 vCPUs (AMD EPYC)."]}}